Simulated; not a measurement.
{"fragment": "SiHCl2", "formula": "SiHCl2", "covered_by": "Cl*, 10 in the cell, or 6.3 a nm²", "face": "PtSi(011)", "about": "Part of a network of reactions for the thermal atomic layer deposition of PtSi on itself. The slab was cut from the crystal at rev-vdW-DF2's lattice (a = 5.657, b = 3.626, c = 5.967 Å), and is 8.2 Å thick, with its lowest 50% of atoms held and Si outermost. In rev-vdW-DF2 it had the lowest surface energy of 37 endings of 9 low-index faces that aren't polar, each in its smallest cell, at chemical potentials midway between those of the film's equilibria with its two neighbouring solids. In rev-vdW-DF2's tests of this slab with Cl, CO and an adatom, a finer k-mesh than the energies' moved an energy of adsorption by up to 0.02 eV (1.4%), and more held layers by 0.11 eV (9.7%), where the percentages are of those energies' mean size.", "method": "Plane-wave PAW DFT in our DFT code. rev-vdW-DF2 made the structures and vibrations, from starts that learned potentials proposed, and r²SCAN+rVV10, optB88-vdW and RPBE are single points on those structures. optB88-vdW is close kin to rev-vdW-DF2, so their agreement shows little. RPBE has no dispersion, so it binds large fragments too weakly, to the slab and to each other. A star marks what is adsorbed. Energies are electronic, with no zero-point energy unless they say so. PET-MAD ran with D3 dispersion. The slab is Pt48Si48, with its lowest 48 atoms held, in a cell of 1.58 nm² by 25 Å, with a dipole correction. Its k-mesh is 2×2 shifted for structures and 2×2 shifted for energies, which are extrapolated from a Gaussian smearing of 0.2 eV. Each energy had a search for lower electronic states. rev-vdW-DF2's also tested for a magnet, and the other methods have spin only where it found one. In a bond or a structure the slab's atoms are marked (s) and the layer's (l), and z is from the slab's highest atom under the layer alone. Atoms count as bonded within 1.22 times the sum of their covalent radii plus 0.1 Å, and hollows of different stacking aren't told apart. Wavenumbers are with the slab held still, so by the reduced mass the stretch of a bond to one of its atoms is too low, by up to about half where that atom is much the lighter. The layer is held still too, so the stretch of a heavy atom's bond to one of its light atoms can be several times too low. The layer's copies are spectators, and whatever the equation names is added to them. Every structure has that same count, which stay whole on the slab but are arranged anew, and its energy is taken against the layer alone, as its own search arranged it, which needn't be the lowest way. What is added can squeeze the spectators into the rest of a small cell, which can cost more than on a wide face at this coverage. Only a metal atom that is added, bare or in a complex, may bond to spectators, and not if one of its ligands is their like. Any other bond to one counts as another species, and so as another step. Whether such a layer would form, or last at a process's temperature, isn't tested here.", "the_layer_alone_in_rev-vdW-DF2": {"copies_by_their_bonds": {"Cl to 1 Si": 8, "Cl to 1 Pt and 1 Si": 2}}, "known_errors": ["Against 9 binding energies of H, O and small molecules on Ru, Rh and Ir, derived from measurements, the mean absolute error was 0.33 eV (29% of the mean size) in rev-vdW-DF2, 0.49 (43%) in r²SCAN+rVV10, 0.33 (29%) in optB88-vdW and 0.29 (25%) in RPBE. In rev-vdW-DF2, all of them were too strong. RPBE's error is mostly that of NH₃ and two alkanes, which it binds too weakly or not at all. In rev-vdW-DF2, 7 differences between them of over 0.2 eV (0.61 on average) were 25% off, and 100% had the right sign. So rev-vdW-DF2 missed our pass mark (0.2 eV and 25%, with differences under 50% off and 85% right in sign). Trends between faces are barely tested. No measured case had a halogen, a precursor or a large ligand, or was on Mo or a compound.", "That check is of clean faces. Among spectators only two values were checked, water's binding among O on Ru and CO's barrier to burning among O on Rh (with 0.44 of a layer, against the measured 0.5), and the mean absolute error was 0.18 eV (20% of the mean size) in rev-vdW-DF2, 0.33 (37%) in r²SCAN+rVV10, 0.18 (21%) in optB88-vdW and 0.27 (30%) in RPBE. These are too few for a pass.", "A lower arrangement may exist. A fragment that is no step's reactant has seldom had such a start.", "Of 161 random states and tops on covered faces, a search twice as long from another seed found one lower by over 0.1 eV for 29 (18%), by 1.12 eV at most, and only a higher one for 25. It found one for 1 of the 2 that had none.", "In 14 random cases with no spin in the narrower cells, VASP's r²SCAN+rVV10 gave the saddles' heights over their two ends within 0.008 eV of this program's on average (1.0% of their mean size), and 0.04 eV at worst."], "search": "The learned potential PET-MAD relaxed 120 starts, and then 64 changes to the lowest. Some were set aside, as a spectator rose out of contact with the slab (12 starts); it bonded to a spectator (11 starts); it broke up (4 starts). Another learned potential relaxed the lowest again. DFT relaxed 3 of the proposed structures.", "reaction": "2 HCl(g) + SiH4(g) → SiHCl2* + 2.5 H2(g)", "its_energy_eV": {"covered": {"rev-vdW-DF2": -1.73, "r²SCAN+rVV10": -1.86, "optB88-vdW": -1.84, "RPBE": -0.16, "range": "1.70 eV, 122% of their mean size (0.13 eV without RPBE)", "signs": "agree"}, "clean": {"rev-vdW-DF2": -2.63, "r²SCAN+rVV10": -2.85, "optB88-vdW": -2.72, "RPBE": -1.92}}, "rise_from_the_clean_face_eV": {"rev-vdW-DF2": 0.9, "r²SCAN+rVV10": 0.99, "optB88-vdW": 0.88, "RPBE": 1.76, "range": "0.88 eV, 78% of their mean size (0.11 eV without RPBE)", "signs": "agree"}, "in_rev-vdW-DF2": {"bonded": "Si to 1 Pt", "bonded_on_the_clean_face": "Si to 1 Si", "bonds_to_the_slab_Å": {"Si2–Pt(s)": [2.41]}, "own_bonds_Å": {"Cl1–Si2": 2.08, "Si2–H3": 1.48, "Si2–Cl4": 2.08}, "bader_charge_e": 0.22, "bader_charges_e": {"Cl1": -0.74, "Si2": 2.31, "H3": -0.61, "Cl4": -0.74}, "work_function_eV": {"the_layer_alone": 5.53, "with_it": 5.6}, "wavenumbers_cm-1": "75 86 99 125 134 202 277 480 525 747 821 2216", "to_the_nearest_spectators_Å": ["Cl1–Cl(l) 3.25", "Si2–Cl(l) 3.29", "Cl1–Cl(l) 3.40"], "structure_Å": "Cl1 0.00 0.00 1.97; Si2 0.53 1.94 1.46; H3 -0.32 2.75 2.37; Cl4 2.47 2.29 2.11; Pt(s) 0.19 2.42 -0.88; Cl(l) 3.05 -1.07 1.65; Cl(l) 0.55 5.22 1.73; Cl(l) -3.10 -1.35 1.63"}, "run_times": ["a search for a fragment's layers with the learned potential PET-MAD (120 atoms): 2,849 s on 16 vCPUs (AMD EPYC).", "anneals by molecular dynamics, and relaxations with a learned potential, and not DFT (106 atoms): 111 s on one shared H100.", "relaxations with a learned potential, and not DFT, 2 runs (106 to 110 atoms): 1 to 2 s each on one shared H100.", "rev-vdW-DF2 relaxation of a slab in our DFT code, 8 runs (106 to 110 atoms): 89 to 274 s each on 16 vCPUs (AMD EPYC, Intel Xeon).", "rev-vdW-DF2 single point on a slab in our DFT code, with a search for lower electronic states, 3 runs (106 to 110 atoms): 44 to 606 s each on 16 vCPUs (AMD EPYC, Intel Xeon).", "a search for a fragment's poses with the learned potential PET-MAD (100 atoms): 444 s on 16 vCPUs (AMD EPYC).", "a search for a fragment's poses among spectators with the learned potential PET-MAD (110 atoms): 791 s on 16 vCPUs (Intel Xeon).", "r²SCAN+rVV10 single point on a slab in our DFT code, with a search for lower electronic states, 2 runs (106 to 110 atoms): 200 to 267 s each on 16 vCPUs (AMD EPYC).", "optB88-vdW single point on a slab in our DFT code, with a search for lower electronic states, 2 runs (106 to 110 atoms): 69 to 153 s each on 16 vCPUs (AMD EPYC, Intel Xeon).", "RPBE single point on a slab in our DFT code, with a search for lower electronic states, 2 runs (106 to 110 atoms): 27 to 41 s each on 16 vCPUs (AMD EPYC).", "rev-vdW-DF2 force constants of an adsorbate by finite differences in our DFT code (110 atoms): 557 s on 16 vCPUs (AMD EPYC)."]}